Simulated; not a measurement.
{"film": "amorphous In–Ga–Zn oxide (In:Ga:Zn = 5:1:3)", "defect": "one added H", "method": "Plane-wave PAW DFT in VASP 6.6.1, with the potentials In_d, Ga_d_GW, Zn, O and H, at 450 eV, in a periodic amorphous cell of about 72 metal atoms, made self-consistent at the one k-point (¼, ¼, ¼). Each run begins with a rough one in PBEsol, which in a charged cell gives a BRMIX warning, as it starts from neutral atoms. Every run is a single point at a structure that r²SCAN relaxed in our DFT code, in a cell that a learned potential had quenched. A defect's structure is a minimum from a search about one site. It needn't be the lowest there, nor its charge the stable one. The cell has one defect for about 100 O, and a uniform background cancels any charge. Its O are matched to the perfect film's by the least movement, which also names any vacant site, and a distance from the defect is from the nearest of that site and its H. r²SCAN and LAK are meta-GGAs, and HSE06 is a screened hybrid. A quadrupole coupling, as NMR sees it, is C_Q = eQV_zz/h, where V_zz is the largest principal value in size of the electric field gradient at the nucleus, with the atoms at rest and no spin. η is that tensor's asymmetry, from 0 to 1, and near 1 the sign of C_Q means little. Q is 2.85783 for ²H, −25.58 for ¹⁷O, 772 for ¹¹⁵In, 107 for ⁷¹Ga and 122 for ⁶⁷Zn, in mb (Pyykkö, Mol. Phys. 116, 1328, 2018), the last good to 8%. The cores are frozen, so their polarisation is left out. The atoms described are any H, any hydroxyl's O, the nearest metal to any H on metal and, where electrons are trapped, the nearby metal or pair of metals whose spheres gain most s electrons in r²SCAN. Beside an H, those must also match the metals that hold the electrons in our DFT code. If that leaves no O or no metal, the most changed one is added, which is that within 4 Å whose 1s level the defect moves most, up or down. In, Ga and Zn count as bonded to O within 2.65, 2.35 and 2.5 Å, and to H within 2.45, 2.2 and 2.25, and H to O within 1.3.", "film's_making": "The film is modelled by 6 cubic, periodic and stoichiometric cells of 168 atoms, with no surface and no hydrogen of their own. A learned potential cooled each from a melt, at 10 K/ps from 1,900 to 700 K, at no pressure. 2 more of this film's cells were dropped for beginning to crystallise. r²SCAN relaxed the cells to zero pressure, though a cube keeps a shear stress of about 1 GPa, and aged them: it put a vacancy (neutral, and +2) or a proton at each O, or a hydride beside each metal atom, relaxed, undid that and relaxed again, and kept any form that was over 0.04 eV lower with no O–O or metal–metal bond. A wider search can still find lower ones. A sputtered or ALD film isn't made so, and its structure may differ.", "known_errors": "Against PySCF's r²SCAN with all electrons in 11 small molecules, the gradients at In, Ga and Zn were on average 10 to 12% too small with the usual potentials, and 2 to 4% with semicore ones, which free the next s and p shells. With either they were about 4% too small at O, and 3% too large at H. In four cells of amorphous InGaZnO₄, semicore potentials raised In's by 10%, Ga's by 9% and Zn's by 4%. No value here is corrected for that. In five defects' cells with the usual potentials, a cutoff of 600 eV or four k-points moved an element's in r²SCAN by under 1% on average. No larger cell was tried, and no second code has repeated a film.", "lab_check": "Against seven measured couplings of Zn, Ga and O in crystalline oxides and hydroxides, r²SCAN's median miss was 20%, which misses our bar of 15%, LAK's 20% and HSE06's 18%. r²SCAN's were 20 to 26% too small at three Ga, 43% at the one Zn, and up to 17% too large at three O. With semicore potentials, which we tried afterwards, its median miss was 18%. We found none at In or H, or in a film.", "series": "Quadrupole couplings: added H atoms in amorphous In–Ga–Zn oxide (In:Ga:Zn = 5:1:3)", "cell": {"name": "cell 1, site 110", "atoms_with_no_defect": "In40 Ga8 Zn24 O96", "side_Å": 12.89, "film's_density_g/cm³": 6.31}, "charge": "+1", "hydrogen_is": "a hydroxyl", "atoms_within_4_Å_of_the_defect_or_described_below,_by_their_numbers_in_this_cell,_xyz_in_Å": "H 168: 0.00 0.00 0.00; O 95: 0.51 -0.53 -0.64; O 85: -1.12 0.75 1.47; O 110: -0.45 1.97 -0.92; In 7: 1.51 1.18 -1.72; Zn 52: -1.10 -1.56 -1.74; In 2: -2.34 1.09 -0.33; In 15: 1.99 -1.60 0.56; In 27: 0.44 0.12 2.69; O 87: 2.26 0.24 1.62; O 122: -2.90 -0.86 -0.82; O 167: 0.69 -1.97 2.36; O 115: -1.32 -3.02 -0.04; O 112: -0.97 -0.13 -3.16; In 22: 0.02 3.28 0.67; O 78: 2.01 2.68 -0.16; Ga 47: -2.93 -2.21 0.46; O 161: 2.83 -2.13 -1.23; O 83: 0.43 -2.71 -2.75; O 105: 3.68 0.79 -1.12; O 160: -2.92 -1.64 2.19", "nuclei": [{"nucleus": "²H of atom 168", "is": "a hydroxyl's H", "neighbours_(and_how_many_O_each_metal_has)": "nearest O at 0.978 and 2.00 Å; its O has In at 2.18 Å (6 O), Zn at 2.20 Å (6 O), In at 2.25 Å (6 O)", "C_Q_MHz": {"r²SCAN": 0.253, "LAK": 0.252, "HSE06": 0.255}, "η": {"r²SCAN": 0.04, "LAK": 0.05, "HSE06": 0.04}}, {"nucleus": "¹⁷O of atom 95", "is": "a hydroxyl's O", "neighbours_(and_how_many_O_each_metal_has)": "In at 2.18 Å (6 O), Zn at 2.20 Å (6 O), In at 2.25 Å (6 O); H at 0.978 Å", "from_the_defect_Å": 0.98, "in_the_perfect_film": "Zn at 1.98 Å (6 O), In at 2.07 Å (6 O), In at 2.11 Å (6 O)", "moved_from_there_Å": 0.05, "in_the_perfect_film_in_r²SCAN": {"C_Q_MHz": 5.44, "η": 0.28}, "C_Q_MHz": {"r²SCAN": -5.01, "LAK": -5.37, "HSE06": -4.99}, "η": {"r²SCAN": 0.16, "LAK": 0.17, "HSE06": 0.16}}, {"nucleus": "¹¹⁵In of atom 7", "is": "the most changed metal within 4 Å", "neighbours": "O at 2.13, 2.23, 2.24, 2.25, 2.26 and 2.29 Å; nearest metal Ga at 3.34 Å", "from_the_defect_Å": 2.57, "in_the_perfect_film": "O at 2.11, 2.16, 2.23, 2.27, 2.33 and 2.35 Å; nearest metal In at 3.36 Å", "moved_from_there_Å": 0.14, "in_the_perfect_film_in_r²SCAN": {"C_Q_MHz": -189, "η": 0.9}, "C_Q_MHz": {"r²SCAN": 130, "LAK": 128, "HSE06": 136}, "η": {"r²SCAN": 0.17, "LAK": 0.19, "HSE06": 0.19}}], "other_atoms_within_4_Å": {"columns": "the atom (and its neighbours), its distance from the defect in Å, C_Q in MHz in the perfect film in r²SCAN, the same here in r²SCAN, LAK and HSE06, and η here in r²SCAN", "rows": ["O 85 (In3) 2.00 3.44 3.69 3.34 3.98 0.89", "O 110 (In4) 2.22 2.48 2.40 2.30 2.46 0.82", "Zn 52 (6 O) 2.58 -6.9 9.9 10.3 10.2 0.82", "In 2 (5 O) 2.60 220 -180 -178 -189 0.89", "In 15 (6 O) 2.61 217 -198 -197 -210 0.76", "In 27 (5 O) 2.73 -231 202 200 212 0.82", "O 87 (In4) 2.79 -1.74 1.77 1.67 1.85 0.68", "O 122 (In2GaZn) 3.13 -2.70 -2.53 -2.39 -2.67 0.81", "O 167 (In3) 3.15 -3.04 -2.73 -2.42 -2.98 0.83", "O 115 (InGaZn2) 3.30 -1.39 -2.09 -2.01 2.15 0.91", "O 112 (In2Zn) 3.30 3.96 4.08 3.85 4.29 0.75", "In 22 (6 O) 3.35 259 256 255 268 0.55", "O 78 (In3Zn) 3.35 1.46 -1.41 -1.34 1.46 0.92", "Ga 47 (4 O) 3.69 -13.2 -14.8 -14.9 -15.6 0.30", "O 161 (In3) 3.75 4.93 5.46 5.03 5.76 0.07", "O 83 (In2GaZn) 3.88 1.86 1.85 1.71 1.97 0.75", "O 105 (In4) 3.93 2.39 2.26 1.98 2.50 0.73", "O 160 (InGaZn) 4.00 5.48 5.51 5.12 5.73 0.85"]}, "run_times": ["r²SCAN ground state, with core levels and field gradients, in VASP, 2 runs (168 to 169 atoms): 720 to 733 s each on 16 vCPUs (AMD EPYC, Intel Xeon).", "LAK ground state, with core levels and field gradients, in VASP (169 atoms): 756 s on 16 vCPUs (Intel Xeon).", "HSE06 ground state, with core levels and field gradients, in VASP (169 atoms): 3,231 s on 16 vCPUs (AMD EPYC)."]}